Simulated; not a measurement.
{"formula": "InMoO4", "space_group": "P-3m1", "property": "infrared spectrum", "method": {"name": "r²SCAN+U (U = 2.7 eV on Mo), from the harmonic vibrations at Γ and the Born charges", "program": "dft", "known_error": "In our tests of r²SCAN on 200 measured infrared and Raman lines of 41 crystals, half of the frequencies were within 1.6% and nine in ten within 7%, soft ones worst, but no intensity was compared with a measurement."}, "notes": ["By symmetry, the optical modes are 4A1g + 5Eg, seen in Raman spectra alone; 5A2u + 6Eu, seen in infrared spectra alone; and A1u + A2g, seen in neither.", "Only a few kinds of bond are examined in naming a mode's motion, so it may also stretch others.", "The lines are at their harmonic, transverse frequencies. Stability away from Γ wasn't calculated. Intensities are areas, averaged over directions and for a mole of the formula as it's written. A relative one has the largest as 100, and is null where symmetry forbids the line. Brackets give the direction of the field that is absorbed. Only the main shares of the kinetic energy are given.", "The remaining notes are on the crystal's structure and ground state.", "In our tests on oxides, the gap in r²SCAN with a U missed measured ones by 0.5 eV on average, and was about as often too wide as too narrow."], "caution": "The crystal's structure or ground state is in some doubt; see the notes after the results.", "structure": {"cell": {"a": 5.861, "c": 7.31}, "sites": [["In", "1a", 0, 0, 0], ["In", "1b", 0, 0, 0.5], ["Mo", "2d", "1/3", "2/3", 0.2462], ["O", "2d", "1/3", "2/3", 1.0111], ["O", "6i", 0.1665, 0.8335, 0.3221]], "relaxed_in": "r²SCAN+U (U = 2.7 eV on Mo)", "starting_structure": "a calculated one from the Open Quantum Materials Database"}, "values": {"infrared_active_lines": 11, "strongest_line_cm-1": 831, "its_intensity_km_per_mol": 3069, "total_intensity_km_per_mol": 4486, "highest_polar_longitudinal_frequency_cm-1": 971, "lines": [{"frequency_cm-1": 27, "symmetry": "Eu (⊥ c)", "relative_intensity": 0, "raman_active": false, "kinetic_energy": "In 84%"}, {"frequency_cm-1": 32, "symmetry": "A2g", "relative_intensity": null, "raman_active": false, "kinetic_energy": "O 100%", "motion": "turns MoO₄ groups"}, {"frequency_cm-1": 41, "symmetry": "A2u (∥ c)", "relative_intensity": 2, "raman_active": false, "kinetic_energy": "In 76%"}, {"frequency_cm-1": 44, "symmetry": "Eg", "relative_intensity": null, "raman_active": true, "kinetic_energy": "O 76%, Mo 24%"}, {"frequency_cm-1": 104, "symmetry": "A1u", "relative_intensity": null, "raman_active": false, "kinetic_energy": "O 100%", "motion": "turns MoO₄ groups"}, {"frequency_cm-1": 108, "symmetry": "Eu (⊥ c)", "relative_intensity": 3, "raman_active": false, "kinetic_energy": "O 92%", "motion": "turns MoO₄ groups"}, {"frequency_cm-1": 139, "symmetry": "Eg", "relative_intensity": null, "raman_active": true, "kinetic_energy": "O 69%, Mo 31%"}, {"frequency_cm-1": 150, "symmetry": "A1g", "relative_intensity": null, "raman_active": true, "kinetic_energy": "Mo 74%, O 26%", "motion": "shifts MoO₄ groups"}, {"frequency_cm-1": 195, "symmetry": "Eu (⊥ c)", "relative_intensity": 9, "raman_active": false, "kinetic_energy": "In 61%, O 33%"}, {"frequency_cm-1": 221, "symmetry": "A2u (∥ c)", "relative_intensity": 1, "raman_active": false, "kinetic_energy": "In 72%, Mo 22%"}, {"frequency_cm-1": 285, "symmetry": "Eu (⊥ c)", "relative_intensity": 0, "raman_active": false, "kinetic_energy": "O 97%", "motion": "bends MoO₄ groups"}, {"frequency_cm-1": 299, "symmetry": "A2u (∥ c)", "relative_intensity": 6, "raman_active": false, "kinetic_energy": "O 77%", "motion": "bends MoO₄ groups"}, {"frequency_cm-1": 314, "symmetry": "Eg", "relative_intensity": null, "raman_active": true, "kinetic_energy": "O 99%", "motion": "bends MoO₄ groups"}, {"frequency_cm-1": 332, "symmetry": "A1g", "relative_intensity": null, "raman_active": true, "kinetic_energy": "O 94%", "motion": "bends MoO₄ groups"}, {"frequency_cm-1": 338, "symmetry": "Eg", "relative_intensity": null, "raman_active": true, "kinetic_energy": "O 76%, Mo 24%", "motion": "bends MoO₄ groups"}, {"frequency_cm-1": 349, "symmetry": "Eu (⊥ c)", "relative_intensity": 0, "raman_active": false, "kinetic_energy": "O 63%, Mo 31%", "motion": "bends MoO₄ groups"}, {"frequency_cm-1": 786, "symmetry": "Eg", "relative_intensity": null, "raman_active": true, "kinetic_energy": "O 80%, Mo 20%", "motion": "stretches Mo–O antisymmetrically"}, {"frequency_cm-1": 831, "symmetry": "Eu (⊥ c)", "relative_intensity": 100, "raman_active": false, "kinetic_energy": "O 82%, Mo 18%", "motion": "stretches Mo–O antisymmetrically"}, {"frequency_cm-1": 891, "symmetry": "A2u (∥ c)", "relative_intensity": 22, "raman_active": false, "kinetic_energy": "O 83%, Mo 17%", "motion": "stretches Mo–O antisymmetrically"}, {"frequency_cm-1": 943, "symmetry": "A1g", "relative_intensity": null, "raman_active": true, "kinetic_energy": "O 81%, Mo 19%", "motion": "stretches Mo–O antisymmetrically"}, {"frequency_cm-1": 971, "symmetry": "A2u (∥ c)", "relative_intensity": 0, "raman_active": false, "kinetic_energy": "O 98%", "motion": "stretches Mo–O symmetrically"}, {"frequency_cm-1": 978, "symmetry": "A1g", "relative_intensity": null, "raman_active": true, "kinetic_energy": "O 100%", "motion": "stretches Mo–O symmetrically"}]}, "ground_state": {"method": "r²SCAN+U", "program": "dft", "energy_above_hull_meV_per_atom": 157, "magnetic_order": "none"}, "notes_on_the_results": {"notes": ["The Born charges, as means over directions and each element's atoms, are 3.25 for In, 3.89 for Mo and −1.78 for O. A line's dipole needn't follow from the mean Born charges, since their principal values run from 1.82 to 4.61 for In and from −4.06 to −0.69 for O.", "The remaining notes are on the crystal's structure and ground state.", "Another structure of this formula, one from Alexandria in space group Cmmm, lies 149 meV per atom below the crystal."]}, "run_times": {"this_property": ["r²SCAN+U DFPT Γ-point phonons, permittivity and Born charges with their ground state (12 atoms, 4×4×4 k-mesh, further k-points of its own for the field's response): 48 s on 16 vCPUs (Intel Xeon)."]}}